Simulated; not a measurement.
{"conductor": "MoSi2 (C11b)", "grain_boundary": "asymmetric 39° boundary (2 -1 2)/(3 -7 14)", "series": ["Asymmetric high-angle grain boundaries in MoSi2 (C11b)"], "method_of_the_energies": "Plane-wave PAW DFT in our DFT code, at 0 K, without vibrations or spin–orbit coupling. The periodic cell has 279 atoms, and two boundaries about 16 Å apart, which an inversion makes alike. r²SCAN relaxed its atoms (to 0.015 eV/Å, on a coarser mesh, and without the program's test for saddles) and its third vector. The energies are single points on a mesh of 18 k-points in the whole zone, in a single layer along the normal, with a Gaussian smearing of 0.15 eV extrapolated to none, and with the search for lower electronic states on. Those in PBEsol and RPBE are on r²SCAN's structures, scaled evenly to each method's own bulk volume. The plane waves fade out smoothly around 450 eV in r²SCAN, 450 eV in PBEsol and 450 eV in RPBE. The boundary's energy is the excess over the perfect crystal, strained as each grain is, on the same k-points in the plane, so that much of their error cancels.", "method_of_the_resistance": "Landauer transmission at zero bias between two semi-infinite perfect crystals, from plane-wave PAW DFT in our DFT code, in r²SCAN, PBEsol and LAK (the meta-GGA of Lebeda, Aschebrock and Kümmel), all on one structure. The junction's potential comes from a slab of 498 atoms, with about 20 Å or more of each crystal, k-points that span 38 Å or more, a Gaussian smearing of 0.1 eV and no search for lower electronic states. Each crystal's potential comes from a bulk run of its own. The plane waves fade out smoothly around 450 eV in r²SCAN, 300 eV in PBEsol and 570 eV in LAK. The conductance per area, G, is averaged over the electrons' energies at 300 K, with the atoms at rest, and is summed over 114 inequivalent k-points in r²SCAN, on a fixed mesh of 16×14. With G₁ and G₂ the perfect crystals' ballistic conductances, the specific resistance is 1/G − (1/G₁ + 1/G₂)/2, a formula that takes the arriving electrons' directions to be randomised. 1 fΩ m² is 10⁻¹⁵ Ω m². The junction is one boundary of the periodic cell, cut midway to the next on each side, and not relaxed again. The program's second, refined self-consistent run was left out.", "structure_found_by": "Learned potentials only proposed the structures. 4 independent searches, and one more from their best, made 7,415 trials on the learned PET-MAD-XS, many with annealing, that varied the grains' slide and the boundary's number of atoms, and exchanged unlike atoms, at the crystal's own composition. The learned PET-MAD ranked the best, and another learned potential annealed the lowest again. r²SCAN relaxed 25 candidates, and this is the lowest that ended soundly, as the relaxation's mesh ranked them. No larger repeat was tried, and the search kept the boundary to a layer about 10 Å thick.", "tests": "These tests began from our usual meshes, which have a single layer of k-points along the normal. We tested one randomly drawn high-angle boundary in each of nine conductors, in r²SCAN. Grains about 1.7 times as thick changed the energy by at most 3%. Outside MoSi2, they changed the resistance by 4% in Cu and by under 2% in the rest. In six, 18 Å of each crystal in place of 11, and a finer sum over k-points, each changed the resistance by under 1%. MoSi2's changed by 7% with a longer slab and by 2% with a finer sum. Searches twice as long, from other seeds, changed the energy by at most 1.9% for eight boundaries in elemental metals and eight in compounds, but two of their resistances by 5 and 9%. For one boundary each in CoAl, RhAl, IrAl, NiSi and NiSi2, 22 Å of each crystal in place of 15 changed the resistance by at most 0.4%, though a crystal's potential had strayed by up to 0.5 eV. On 15 ordered grain boundaries in 11 conductors, 25 Å of each crystal in the slab changed the resistance by at most 0.5%. As a second code, SIESTA with TBtrans repeated 21 of our smaller general boundaries and faults in PBEsol, on the same structures and by the same formula. Of those, 9 had guests, and all were drawn at random. Our DFT code's whole resistance differed from SIESTA's by a median 0.9%, and by at most 19%.", "lab_check": "We found no usable measurement of the resistance of a boundary or fault in such a compound. On elemental metals' clean boundaries this method missed its lab check, as in earlier studies, since real polycrystals resisted up to several times as much. These energies haven't been compared with measurements.", "geometry": {"chosen": "At random, from the boundaries with unlike planes on the two sides that fit a small periodic cell, are turned by over 15° and lie over 10° from a symmetric one. It stands for a general boundary, but isn't a draw from a real film's.", "lower grain": {"plane": "(2 -1 2)", "along_x": "[0 -2 -1]"}, "upper grain": {"plane": "(3 -7 14)", "along_x": "[0 -2 -1]"}, "disorientation_deg": 39, "that_smallest_equivalent_rotation's_axis_from_the_boundary's_normal_deg": 90, "largest_strain_of_either_grain_in_the_plane_percent": 0.06, "r²SCAN_lattice_constants_A": [3.202, 3.202, 7.818]}, "doubts": ["Some of these results are doubtful; see the notes after them."], "energy_J_m2": {"r²SCAN": 2.39, "PBEsol": 2.42, "RPBE": 2.17}, "resistance": {"r²SCAN": {"specific_resistance_fOhm_m2": 21.5, "conductance_per_fOhm_m2": 0.03417, "perfect_crystal's_ballistic_conductance_per_fOhm_m2": {"lower grain": 0.125, "upper grain": 0.134}, "percent_of_channels_reflected": {"lower grain": 72.6, "upper grain": 74.5}, "percent_that_must_reflect_for_want_of_a_channel_at_the_same_wavevector_of_this_cell": {"lower grain": 21.0, "upper grain": 27.0}, "change_in_the_resistance_on_every_other_k_point_percent": -0.2}, "PBEsol": {"specific_resistance_fOhm_m2": 19.1, "conductance_per_fOhm_m2": 0.03827, "perfect_crystal's_ballistic_conductance_per_fOhm_m2": {"lower grain": 0.137, "upper grain": 0.15}, "percent_of_channels_reflected": {"lower grain": 72.1, "upper grain": 74.5}, "percent_that_must_reflect_for_want_of_a_channel_at_the_same_wavevector_of_this_cell": {"lower grain": 19.0, "upper grain": 26.0}, "change_in_the_resistance_on_every_other_k_point_percent": -3.0}, "LAK": {"specific_resistance_fOhm_m2": 24.2, "conductance_per_fOhm_m2": 0.03042, "perfect_crystal's_ballistic_conductance_per_fOhm_m2": {"lower grain": 0.112, "upper grain": 0.12}, "percent_of_channels_reflected": {"lower grain": 72.9, "upper grain": 74.6}, "percent_that_must_reflect_for_want_of_a_channel_at_the_same_wavevector_of_this_cell": {"lower grain": 21.0, "upper grain": 26.0}, "change_in_the_resistance_on_every_other_k_point_percent": -0.7}}, "its_range_across_methods_as_percent_of_their_mean": 23.5, "resistivity_that_one_such_boundary_across_a_line_every_10_nm_would_add_uOhm_cm": {"r²SCAN": 215, "PBEsol": 191, "LAK": 242}, "resistance_over_that_of_a_wall_that_scatters_every_electron_at_random": {"r²SCAN": 2.8, "PBEsol": 2.7, "LAK": 2.8}, "copper_by_the_same_methods": {"of": "the mean of six asymmetric high-angle grain boundaries", "specific_resistance_fOhm_m2": {"r²SCAN": 0.185, "PBEsol": 0.184, "LAK": 0.19}, "this_one's_over_that": {"r²SCAN": 120, "PBEsol": 100, "LAK": 130}}, "another_form_of_this_boundary": {"about": "In r²SCAN, the highest form on which one of the searches ended, as the relaxation's mesh ranked them.", "energy_J_m2": 2.42, "specific_resistance_fOhm_m2": 27.9}, "the_boundary": {"about": "In r²SCAN, against the perfect crystal with as many atoms. An atom is disturbed if its dozen or so nearest neighbours lie, as a root mean square, over 0.26 Å from their places on either side, where one of the wrong element counts as missing.", "repeat's_area_A2": 119.3, "excess_volume_A3_per_A2": 0.42, "disturbed_atoms_per_nm2": 42.8, "thickness_of_their_layer_A": 7.7, "change_in_pairs_within_2.92_A_per_nm2": {"Si–Si": -3.4, "Si–Mo": -18.4, "Mo–Mo": 0.8}, "shortest_distances_A": {"Si–Si": {"here": 2.27, "in_the_bulk": 2.58}, "Si–Mo": {"here": 2.4, "in_the_bulk": 2.6}, "Mo–Mo": {"here": 2.7, "in_the_bulk": 3.2}}, "roomiest_hole's_distance_to_its_atoms_A": {"here": 2.61, "in_the_bulk": 1.73}}, "structure": {"repeat_in_the_plane_A": [[10.1059, 0.0, 0.0], [2.0002, 11.8016, 0.0]], "lower_crystal": {"fills_the_heights_below_A": -0.115, "vectors_A": [[-4.0528, 5.9008, 0.0], [-6.053, -5.9008, 0.0], [-2.013, -3.9909, 0.6722]], "atoms_A": [["Mo", 5.053, 0.0, 0.0], ["Si", 3.024, -1.396, 0.902], ["Si", 1.03, -2.766, 1.787]]}, "atoms_between_A": [["Mo", 5.053, 0.0, 0.0], ["Mo", 1.0, 5.901, 0.0], ["Si", 5.042, 2.594, 0.233], ["Si", 11.092, 8.495, 0.234], ["Si", 11.106, 11.12, 0.431], ["Si", 5.054, 5.215, 0.437], ["Mo", 5.036, 7.808, 0.675], ["Mo", 9.091, 1.915, 0.675], ["Si", 5.021, 10.406, 0.898], ["Si", 9.075, 4.504, 0.91], ["Si", 9.093, 7.129, 1.117], ["Si", 3.044, 1.216, 1.123], ["Mo", 9.074, 9.715, 1.329], ["Mo", 3.023, 3.822, 1.341], ["Si", 3.0, 6.419, 1.564], ["Si", 7.074, 0.51, 1.595], ["Si", 7.085, 3.133, 1.791], ["Si", 3.026, 9.034, 1.796], ["Mo", 3.025, 11.626, 2.007], ["Mo", 7.062, 5.737, 2.016], ["Si", 0.987, 2.422, 2.225], ["Si", 7.048, 8.328, 2.253], ["Si", 7.065, 10.937, 2.455], ["Si", 1.008, 5.039, 2.465], ["Mo", 11.093, 7.624, 2.673], ["Mo", 5.052, 1.734, 2.68], ["Si", 11.1, 10.239, 2.88], ["Si", 5.038, 4.338, 2.907], ["Si", 5.028, 6.94, 3.132], ["Si", 9.118, 1.028, 3.15], ["Mo", 5.044, 9.543, 3.37], ["Mo", 9.098, 3.651, 3.381], ["Si", 9.062, 6.237, 3.581], ["Si", 3.032, 0.319, 3.616], ["Si", 3.042, 2.936, 3.79], ["Si", 9.095, 8.897, 3.822], ["Mo", 9.077, 11.452, 3.974], ["Mo", 3.002, 5.56, 4.009], ["Si", 7.097, 2.228, 4.256], ["Si", 2.987, 8.145, 4.311], ["Si", 7.066, 4.871, 4.509], ["Si", 3.023, 10.748, 4.56], ["Mo", 1.01, 1.541, 4.679], ["Mo", 7.019, 7.431, 4.716], ["Si", 7.055, 10.063, 4.934], ["Si", 0.989, 4.172, 4.95], ["Si", 5.112, 0.793, 5.153], ["Si", 11.056, 6.759, 5.185], ["Mo", 11.137, 9.323, 5.239], ["Mo", 5.073, 3.458, 5.273], ["Si", 8.988, 0.025, 5.63], ["Si", 5.006, 6.044, 5.663], ["Si", 5.031, 8.649, 5.716], ["Si", 9.141, 2.734, 5.839], ["Mo", 9.065, 5.382, 6.099], ["Mo", 5.087, 11.254, 6.14], ["Si", 8.955, 8.058, 6.149], ["Si", 3.214, 2.024, 6.296], ["Si", 3.114, 4.612, 6.309], ["Mo", 7.001, 1.417, 6.709], ["Mo", 2.883, 7.242, 6.791], ["Si", 6.963, 3.896, 6.893], ["Si", 1.096, 0.756, 6.966], ["Mo", 1.31, 3.249, 7.343], ["Si", 6.605, 7.295, 7.415], ["Si", 10.889, 8.585, 7.506], ["Si", 4.904, 0.482, 7.654], ["Si", 4.604, 8.685, 7.95], ["Mo", 2.488, 10.278, 7.96], ["Si", 10.543, 6.22, 8.036], ["Si", 8.622, 0.039, 8.112], ["Mo", 4.672, 3.228, 8.239], ["Si", 9.188, 4.084, 8.278], ["Si", 2.628, 5.181, 8.499], ["Si", 6.749, 9.851, 8.593], ["Mo", 8.685, 8.147, 8.646], ["Si", 4.462, 11.587, 8.829], ["Si", 7.822, 2.267, 8.841], ["Mo", 0.372, 1.501, 9.174], ["Si", 6.556, 4.64, 9.256], ["Mo", 4.626, 6.417, 9.312], ["Si", 2.596, 8.025, 9.403], ["Si", 10.553, 9.724, 9.559], ["Mo", 8.537, 11.384, 9.631], ["Si", 2.527, 2.845, 9.788], ["Si", 4.592, 1.306, 9.888], ["Mo", 10.742, 4.583, 10.062], ["Si", 8.693, 6.109, 10.089], ["Si", 6.625, 7.749, 10.209], ["Mo", 4.573, 9.458, 10.281], ["Si", 2.482, 11.071, 10.416], ["Si", 8.578, 0.954, 10.703], ["Si", 4.544, 4.239, 10.734], ["Mo", 6.511, 2.588, 10.824], ["Si", 2.566, 5.931, 10.902], ["Mo", 10.636, 7.554, 11.042], ["Si", 8.589, 9.192, 11.067], ["Si", 6.558, 10.819, 11.193], ["Mo", 2.535, 0.682, 11.269], ["Si", 0.503, 2.377, 11.489], ["Si", 8.6, 3.956, 11.568], ["Mo", 6.607, 5.617, 11.655], ["Si", 4.59, 7.262, 11.734], ["Si", 2.525, 8.927, 11.902], ["Mo", 10.588, 10.576, 12.018], ["Si", 6.551, 0.396, 12.12], ["Si", 4.52, 2.079, 12.295], ["Mo", 2.539, 3.717, 12.354], ["Si", 10.636, 5.385, 12.47], ["Si", 8.591, 7.005, 12.55], ["Mo", 6.565, 8.666, 12.67], ["Si", 4.558, 10.323, 12.775], ["Si", 0.498, 0.163, 12.926], ["Mo", 8.595, 1.809, 13.085], ["Si", 6.588, 3.467, 13.168], ["Si", 4.549, 5.111, 13.246], ["Mo", 2.548, 6.763, 13.358], ["Si", 10.614, 8.394, 13.431], ["Si", 8.568, 10.041, 13.586], ["Mo", 6.541, 11.698, 13.699], ["Si", 2.539, 1.564, 13.801], ["Si", 10.607, 3.204, 13.939], ["Mo", 8.599, 4.849, 14.042], ["Si", 6.589, 6.499, 14.121], ["Si", 4.541, 8.143, 14.246], ["Mo", 2.521, 9.798, 14.352], ["Si", 10.608, 11.445, 14.48], ["Si", 6.56, 1.289, 14.618], ["Mo", 4.548, 2.943, 14.725], ["Si", 2.541, 4.593, 14.799], ["Si", 10.609, 6.239, 14.934], ["Mo", 8.589, 7.886, 15.03], ["Si", 6.574, 9.535, 15.132], ["Si", 4.526, 11.18, 15.273], ["Mo", 0.521, 1.029, 15.387], ["Si", 8.608, 2.69, 15.505], ["Si", 6.562, 4.33, 15.621], ["Mo", 4.551, 5.977, 15.705], ["Si", 2.542, 7.629, 15.806], ["Si", 10.601, 9.272, 15.94], ["Mo", 8.583, 10.924, 16.049]], "upper_crystal": {"fills_the_heights_above_A": 16.101, "vectors_A": [[10.1059, 0.0, 0.0], [2.0002, 11.8016, 0.0], [4.0346, 4.9465, 0.3359]], "atoms_A": [["Mo", 6.583, -0.877, 16.049], ["Si", 4.555, -1.4, 17.626], ["Si", 2.563, -1.913, 19.175]]}}, "notes_on_the_results": {"doubts": ["Fewer than two of the independent searches ended on a form that r²SCAN puts within 0.03 J/m² of this one, so a lower one may well exist.", "In r²SCAN another form, within 0.04 J/m² of this one, resists 29% more.", "In r²SCAN, PBEsol and LAK: a crystal has few channels. "]}, "run_times": ["r²SCAN relaxation of the bulk, in our DFT code (3 atoms): 53 s on 16 vCPUs (AMD EPYC).", "r²SCAN relaxation of the two strained crystals, in our DFT code (3 atoms): 200 s on 16 vCPUs (AMD EPYC).", "search for the boundary's low forms, on the learned potentials PET-MAD-XS and PET-MAD, 5 runs: 6,715 to 6,799 s each on 32 vCPUs (AMD EPYC).", "anneals by molecular dynamics, and relaxations with a learned potential, and not DFT, 3 runs (276 to 288 atoms): 265 to 631 s each on one shared H100.", "r²SCAN relaxation of a form of the boundary, in our DFT code, 25 runs (276 to 288 atoms): 15 to 29 s each on one H200.", "r²SCAN single points of the grains' perfect crystals, in our DFT code, 2 runs (3 atoms): 9 to 11 s each on one H200.", "r²SCAN single point of the bicrystal, in our DFT code, 2 runs (279 atoms): 95 to 99 s each on one H200.", "PBEsol relaxation of the bulk, in our DFT code (3 atoms): 36 s on 16 vCPUs (AMD EPYC).", "PBEsol single point of the bicrystal, in our DFT code (279 atoms): 58 s on one H200.", "PBEsol single points of the grains' perfect crystals, in our DFT code (3 atoms): 20 s on one H200.", "RPBE relaxation of the bulk, in our DFT code (3 atoms): 35 s on 16 vCPUs (AMD EPYC).", "RPBE single point of the bicrystal, in our DFT code (279 atoms): 57 s on one H200.", "RPBE single points of the grains' perfect crystals, in our DFT code (3 atoms): 15 s on one H200.", "r²SCAN transmission in our DFT code, 2 runs (498 atoms): 355 to 373 s each on one H200.", "PBEsol transmission in our DFT code (498 atoms): 293 s on one H200.", "LAK transmission in our DFT code (498 atoms): 482 s on one H200."]}